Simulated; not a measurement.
{"formula": "Cs2SiBrCl5", "space_group": "I4mm", "property": "band gap", "method": {"name": "HSE06, without phonons or spin–orbit coupling, but for the values that name the coupling", "program": "dft", "known_error": "In our tests on 150 semiconductors to which it gave 1 to 4 eV, HSE06 missed the measured gap by 0.3 eV on average, and was up to about 1 eV too narrow in ionic ones."}, "notes": ["The change that spin–orbit coupling makes to the gap is from HSE06 made self-consistent with it.", "In our tests on 16 gaps under 4 eV, HSE06 with the coupling was 0.2 eV narrower than measured on average, and it can be 1 eV narrower in an ionic crystal."], "values": {"band_gap_eV": 3.99, "gap_type": "direct", "valence_top_at": "Γ", "conduction_bottom_at": "Γ", "least_direct_gap_eV": 3.99, "band_gap_with_spin_orbit_eV": 3.86, "least_direct_gap_with_spin_orbit_eV": 3.86}, "structure": {"cell": {"a": 7.257, "c": 10.016}, "sites": [["Cs", "4b", 0, 0.5, 0], ["Si", "2a", 0, 0, 0.2476], ["Br", "2a", 0, 0, 0.4914], ["Cl", "2a", 0, 0, 0.026], ["Cl", "8c", 0.2172, 0.2172, 0.2496]], "relaxed_in": "r²SCAN+rVV10", "starting_structure": "a calculated one from the Alexandria database"}, "ground_state": {"method": "r²SCAN+rVV10", "program": "dft", "energy_above_hull_meV_per_atom": 15, "band_gap_eV": 3.16, "magnetic_order": "none"}, "run_times": {"this_property": ["HSE06 single point with band energies (9 atoms, 3×3×3 k-mesh, bands at 5 k-points): 24 s on 16 vCPUs (Intel Xeon).", "r²SCAN+SOC single point with band energies (9 atoms, 3×3×3 k-mesh, with a search for the band edges over many further k-points): 9 s on 16 vCPUs (Intel Xeon).", "HSE06+SOC single point (9 atoms, 3×3×3 k-mesh): 63 s on 16 vCPUs (Intel Xeon).", "r²SCAN single point, 2 runs (9 atoms): 16 s (75 k-points) and 23 s (144 k-points) on 4 vCPUs (Intel Xeon).", "r²SCAN single point with band energies, 2 runs (9 atoms, 75 k-points): 6 s (bands at 10 k-points) and 30 s (bands at 37 k-points) on 4 vCPUs (Intel Xeon).", "Together these used 31 vCPU-minutes."]}}